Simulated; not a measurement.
{"formula": "Tl2PbPuF8", "space_group": "Pmmm", "property": "band gap", "method": {"name": "HSE06, without phonons or spin–orbit coupling", "program": "dft", "known_error": "We have no test on such magnets, and in our tests on four magnetic dioxides of actinides HSE06 missed the measured gap by 0.3 eV on average."}, "notes": ["Whether the gap is direct is judged in the zone of the magnetic cell, which is twice as large as the crystal's primitive cell and folds its bands.", "Spin–orbit coupling, which is left out, splits a partly filled f shell, and may change this gap markedly.", "The remaining notes are on the crystal's structure and ground state.", "A partly filled 5f shell has several states in r²SCAN, and a calculation can end in one that is up to 0.1 eV per atom above the lowest, with another gap and another ranking of the magnetic orders.", "r²SCAN puts the filled 5f levels of plutonium too high and the empty ones too low, so the real gap may be much wider than r²SCAN's, as it was by 1.5 to 2 eV in our tests of three dioxides.", "r²SCAN can choose the wrong magnetic order, or give one to a crystal that really has none."], "caution": "The crystal's structure or ground state is in some doubt; see the notes after the results.", "structure": {"cell": {"a": 3.996, "b": 6.602, "c": 8.246}, "sites": [["Tl", "2q", 0, 0, 0.2419], ["Pb", "1f", 0.5, 0.5, 0], ["Pu", "1h", 0.5, 0.5, 0.5], ["F", "2m", 0, 0.2705, 0], ["F", "2n", 0, 0.3159, 0.5], ["F", "4v", 0.5, 0.3038, 0.2833]], "relaxed_in": "r²SCAN", "starting_structure": "a calculated one from the Alexandria database"}, "values": {"band_gap_eV": 2.73, "gap_type": "direct", "least_direct_gap_eV": 2.73, "band_gap_with_spin_orbit_eV": null}, "ground_state": {"method": "r²SCAN", "program": "dft", "energy_above_hull_meV_per_atom": 25, "band_gap_eV": 1.46, "band_gap_with_spin_orbit_eV": 1.46, "magnetic_order": "antiferromagnetic"}, "notes_on_the_results": {"notes": ["HSE06 with spin–orbit coupling isn't set up here for magnets. The change that the coupling makes in r²SCAN would leave a gap of 2.72 eV, but what it does to this partly filled shell there needn't hold in HSE06.", "The remaining notes are on the crystal's structure and ground state.", "The ground state's moments on plutonium are the spins alone, without the orbital moments that spin–orbit coupling brings. The real moments on plutonium, and their order, may be quite different, or they may vanish."]}, "run_times": {"this_property": ["HSE06 single point with band energies (24 atoms, 3×3×3 k-mesh, bands at 5 k-points, spin-polarised): 12 min on 16 vCPUs (Intel Xeon).", "HSE06 single point with band energies (24 atoms, 3×3×3 k-mesh, bands at 5 k-points, spin-polarised): 5.2 min on 32 vCPUs (Intel Xeon).", "PBEsol+U single point, 2 runs (24 atoms, 9 k-points, spin-polarised): 26 s each on 4 vCPUs (Intel Xeon).", "PBEsol+U search for the lowest filling of the orbitals (24 atoms, 9 k-points, spin-polarised, light settings): 2.8 min on 4 vCPUs (Intel Xeon).", "Together these used 6.1 vCPU-hours."]}}